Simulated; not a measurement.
{"formula": "Na2Mg3(SO4)3(OH)2·4H2O", "space_group": "Cmc2_1", "property": "spin–orbit splittings at the band edges", "method": {"name": "r²SCAN with spin–orbit coupling", "program": "dft", "known_error": "In our tests on 11 semiconductors with no atom heavier than tellurium, r²SCAN's split-off energies were typically 5% under the measured ones (in Carrier and Wei, arXiv:cond-mat/0403409), while its gaps are usually too narrow, and its spin splittings have had only one test against measurement (Sakano et al., arXiv:1205.3005)."}, "notes": ["The bands, and so the gap, were made self-consistent with spin–orbit coupling, with no atom moved.", "Coordinates of k are in the reciprocal axes of the conventional cell.", "The remaining notes are on the crystal's structure and ground state.", "The gap in r²SCAN is typically 20 to 30% too narrow, by our tests."], "caution": "The crystal's structure or ground state is in some doubt; see the notes after the results.", "structure": {"cell": {"a": 20.384, "b": 7.267, "c": 9.848}, "sites": [["Na", "8b", 0.2826, 0.2183, 0.0443], ["Mg", "4a", 0, 0.2034, 0.2249], ["Mg", "8b", 0.0756, 0.4549, 0.5081], ["H", "4a", 0, 0.1917, 0.4705], ["H", "4a", 0, 0.4606, 0.7185], ["H", "8b", 0.0947, 0.0977, 0.6287], ["H", "8b", 0.1579, 0.1028, 0.9471], ["H", "8b", 0.1003, 0.2608, 0.7261], ["H", "8b", 0.206, -0.0112, 0.859], ["S", "4a", 0, 0.1848, 0.904], ["S", "8b", 0.1545, 0.2976, 0.2334], ["O", "4a", 0, 0.0651, 0.7855], ["O", "4a", 0, 0.076, 0.0302], ["O", "4a", 0, 0.3058, 0.4195], ["O", "4a", 0, 0.4609, 0.1396], ["O", "8b", 0.0594, 0.3044, 0.898], ["O", "8b", 0.1006, 0.1631, 0.2147], ["O", "8b", 0.1073, 0.2265, 0.6315], ["O", "8b", 0.1534, 0.4314, 0.1195], ["O", "8b", 0.1454, 0.3949, 0.3648], ["O", "8b", 0.1986, 0.0353, 0.9507], ["O", "8b", 0.218, 0.2021, 0.2355]], "relaxed_in": "r²SCAN", "starting_structure": "a calculated one from the Materials Project"}, "values": {"r²SCAN_gap_without_the_coupling_eV": 5.79, "r²SCAN_gap_with_the_coupling_eV": 5.78, "valence_top_at": "near k = (0.08, 0.42, 0)", "conduction_bottom_at": "Γ", "valence_spin_splitting_meV": 1, "conduction_spin_splitting_meV": 0, "conduction_spin_splitting_coefficient_α_eV_Å": "under 0.05"}, "ground_state": {"method": "r²SCAN", "program": "dft", "energy_above_hull_meV_per_atom": 9, "magnetic_order": "none"}, "notes_on_the_results": {"notes": ["Without the coupling, neither edge is a threefold level that lies clear of the other bands, so no split-off energy is given.", "Spins at the valence edge: the band's two branches lie within 1 meV of each other. The edge lies 0.147 Å⁻¹ from the zone-boundary point k = (0.5, 0.5, 0), where time reversal makes them meet, and 2.9 meV higher than the band there. That is more than the splitting, so the edge has been moved by something else, and no linear coefficient describes it.", "Spins at the conduction edge: the band's two branches lie within 1 meV of each other. Near Γ they have no splitting that is linear in k, or one with a coefficient under 0.05 eV Å.", "The remaining notes are on the crystal's structure and ground state.", "The crystal's relaxation moved far from the starting structure."]}, "run_times": {"this_property": ["r²SCAN+SOC single point with band energies (72 atoms, 24 k-points, with a search for the band edges over many further k-points): 6.4 min on 16 vCPUs (AMD EPYC)."]}}